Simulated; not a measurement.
{"material": "Mo₀.₂₅W₀.₇₅Te₂ on GaSe", "family": "stacked monolayers of unlike semiconductors", "design": {"first": "GaSe", "second": "Mo0.25W0.75Te2"}, "what": "The band offsets of one monolayer on another. The barrier for an electron is the second sheet's conduction edge less the first's, and for a hole the first's valence edge less the second's. Where a sheet's two faces are of different elements, the one named last faces the other sheet. A polar sheet's free structure may be given either way up. No sheet's stability was tested. Structures are Cartesian, in Å.", "method": "Each free sheet is relaxed in r²SCAN+rVV10 within its structure type, after a rough relaxation in PBEsol. Its band edges against the vacuum are HSE06's, with r²SCAN's shift by spin–orbit coupling. A slightly strained common cell, relaxed in r²SCAN+rVV10, adds the dipole that joining makes. It stands for a twisted or incommensurate stack, on which the spacing and binding depend. The sheets' mixing of states and screening of each other are left out, as are excitons, and an alloy is one ordered cell. All is in VASP, without spin polarisation.", "check_against_measurements": {"summary": "No barrier for electrons was scored against a measurement in this family. Five between dichalcogenides of Mo, W or Pt were missed by 0.07 eV on average (Baranowski 2017, Li 2021, Catanzaro 2023, Zhao 2024, Zhang 2025). The one that was found for another sheet, from MoS₂ into BN, is converted from two measurements for holes that disagree (Xing 2020, Huberich 2026), and the calculation is 1.3 eV under their mean. The barrier for holes failed its check, mostly through doubtful measurements that it missed by up to 2.8 eV, as from WSe₂ into SnS₂ (Zribi 2019). It was 0.4 to 0.5 eV too small into BN from three dichalcogenides (Ulstrup 2019, Sushko 2020, Magorrian 2022), and 0.4 too large from MoSe₂ into PbI₂ (Xiao 2020). From WS₂ into GaS it is 0.97 eV, against 0.58 for stoichiometric GaS and 0.92 for a sulphur-poor film (Lu 2021). The least change below is a guess from those misses. No binding energy was checked.", "properties": {"barrier for electrons": {"bar": "unchecked", "least_change_taken_as_resolved": "0.6 eV"}}, "failed": {"barrier for holes": "an error in a change of 1.12 eV, against a bar of 0.35 and 1.07 for predicting no change, mostly through three doubtful measurements among nine"}}, "warnings": ["The telluride alloy is in its prismatic form. Grown crystals with over about 8% of W are distorted semimetals instead (Rhodes et al., arXiv:1610.02480)."], "caution": "Some of these results are doubtful; see the notes after them.", "first": {"name": "GaSe", "formula": "GaSe", "structure_type": "like GaSe, with pairs of bonded cations", "edges_against_the_facing_vacuum_eV": {"r2SCAN": {"valence": -6.069, "conduction": -3.491}, "HSE06": {"valence": -6.356, "conduction": -3.353}, "HSE06_with_spin_orbit_shift": {"valence": -6.333, "conduction": -3.35}}, "edges_in_this_cell's_zone": ["0.28 Å⁻¹ from Γ", "Γ"], "gap_eV": 2.983, "least_direct_gap_eV": 3.05, "vacuum_rise_from_far_to_facing_side_eV": 0.0, "before_relaxing": {"symbols": ["Se", "Ga", "Ga", "Se"], "cell": [[3.7268, 0.0, 0.0], [-1.8634, 3.227503, 0.0], [0.0, 0.0, 18.655148]], "positions": [[0.0, 2.151669, 7.0], [0.0, 0.0, 8.107574], [0.0, 0.0, 10.547574], [0.0, 2.151669, 11.655148]]}, "relaxed": {"symbols": ["Se", "Ga", "Ga", "Se"], "cell": [[3.751026, 0.0, 0.0], [-1.875513, 3.248484, 0.0], [0.0, 0.0, 18.760122]], "positions": [[-0.0, 2.165656, 7.0], [-0.0, 0.0, 8.164081], [-0.0, 0.0, 10.596041], [-0.0, 2.165656, 11.760122]]}}, "second": {"name": "Mo0.25W0.75Te2", "formula": "MoW3Te8", "structure_type": "trigonal prisms, with the metals ordered in a 2×2 cell", "edges_against_the_facing_vacuum_eV": {"r2SCAN": {"valence": -4.885, "conduction": -3.723}, "HSE06": {"valence": -5.062, "conduction": -3.582}, "HSE06_with_spin_orbit_shift": {"valence": -4.825, "conduction": -3.601}}, "edges_in_this_cell's_zone": ["K", "K"], "gap_eV": 1.223, "least_direct_gap_eV": 1.223, "vacuum_rise_from_far_to_facing_side_eV": -0.0, "before_relaxing": {"symbols": ["Te", "Mo", "Te", "Te", "W", "Te", "Te", "W", "Te", "Te", "W", "Te"], "cell": [[7.1788, 0.0, 0.0], [-3.5894, 6.217023, 0.0], [0.0, 0.0, 17.58497]], "positions": [[0.0, 2.072341, 7.0], [0.0, 0.0, 8.792485], [0.0, 2.072341, 10.58497], [-1.7947, 5.180853, 7.0], [-1.7947, 3.108512, 8.792485], [-1.7947, 5.180853, 10.58497], [3.5894, 2.072341, 7.0], [3.5894, 0.0, 8.792485], [3.5894, 2.072341, 10.58497], [1.7947, 5.180853, 7.0], [1.7947, 3.108512, 8.792485], [1.7947, 5.180853, 10.58497]]}, "relaxed": {"symbols": ["Te", "Mo", "Te", "Te", "W", "Te", "Te", "W", "Te", "Te", "W", "Te"], "cell": [[7.085691, 0.0, 0.0], [-3.542846, 6.136389, 0.0], [0.0, 0.0, 17.596653]], "positions": [[-0.0, 2.044153, 7.0], [-0.0, 0.0, 8.798326], [-0.0, 2.044153, 10.596653], [-1.772557, 5.114312, 7.0], [-1.767593, 3.070406, 8.798326], [-1.772557, 5.114312, 10.596653], [3.542846, 2.045463, 7.002985], [-0.0, 6.131966, 8.798326], [3.542846, 2.045463, 10.593668], [1.772557, 5.114312, 7.0], [1.767593, 3.070406, 8.798326], [1.772557, 5.114312, 10.596653]]}}, "alignment": "type I, with both carriers lowest in Mo₀.₂₅W₀.₇₅Te₂", "barriers_from_first_into_second_eV": {"electron": -0.282, "hole": -1.478}, "stack": {"principal_strains": [[0.0242, 0.0242], [-0.0226, -0.0226]], "spacing_A": 3.777, "rigid_binding_meV_per_A2": 14.52, "rise_of_second_sheet_by_the_dipole_eV": -0.03, "before_relaxing": {"symbols": ["Se", "Ga", "Ga", "Se", "Se", "Ga", "Ga", "Se", "Se", "Ga", "Ga", "Se", "Se", "Ga", "Ga", "Se", "Se", "Ga", "Ga", "Se", "Se", "Ga", "Ga", "Se", "Se", "Ga", "Ga", "Se", "Se", "Ga", "Ga", "Se", "Se", "Ga", "Ga", "Se", "Se", "Ga", "Ga", "Se", "Se", "Ga", "Ga", "Se", "Se", "Ga", "Ga", "Se", "Se", "Ga", "Ga", "Se", "Te", "Mo", "Te", "Te", "W", "Te", "Te", "W", "Te", "Te", "W", "Te", "Te", "Mo", "Te", "Te", "W", "Te", "Te", "W", "Te", "Te", "W", "Te", "Te", "Mo", "Te", "Te", "W", "Te", "Te", "W", "Te", "Te", "W", "Te", "Te", "Mo", "Te", "Te", "W", "Te", "Te", "W", "Te", "Te", "W", "Te"], "cell": [[13.851727, 0.0, 0.0], [-6.925864, 11.995947, 0.0], [0.0, 0.0, 25.785775]], "positions": [[-1.598277, 9.53524, 7.0], [-3.196553, 11.073181, 8.164081], [-3.196553, 11.073181, 10.596041], [-1.598277, 9.53524, 11.760122], [2.131034, 8.612474, 7.0], [0.532758, 10.150416, 8.164081], [0.532758, 10.150416, 10.596041], [2.131034, 8.612474, 11.760122], [5.860346, 7.689709, 7.0], [4.262069, 9.227651, 8.164081], [4.262069, 9.227651, 10.596041], [5.860346, 7.689709, 11.760122], [9.589657, 6.766944, 7.0], [7.99138, 8.304886, 8.164081], [7.99138, 8.304886, 10.596041], [9.589657, 6.766944, 11.760122], [-0.532759, 5.844179, 7.0], [-2.131035, 7.382121, 8.164081], [-2.131035, 7.382121, 10.596041], [-0.532759, 5.844179, 11.760122], [3.196552, 4.921414, 7.0], [1.598276, 6.459356, 8.164081], [1.598276, 6.459356, 10.596041], [3.196552, 4.921414, 11.760122], [6.925863, 3.998649, 7.0], [5.327587, 5.536591, 8.164081], [5.327587, 5.536591, 10.596041], [6.925863, 3.998649, 11.760122], [10.655174, 3.075884, 7.0], [9.056898, 4.613826, 8.164081], [9.056898, 4.613826, 10.596041], [10.655174, 3.075884, 11.760122], [0.532759, 2.153119, 7.0], [-1.065518, 3.69106, 8.164081], [-1.065518, 3.69106, 10.596041], [0.532759, 2.153119, 11.760122], [4.26207, 1.230353, 7.0], [2.663793, 2.768295, 8.164081], [2.663793, 2.768295, 10.596041], [4.26207, 1.230353, 11.760122], [7.991381, 0.307588, 7.0], [6.393105, 1.84553, 8.164081], [6.393105, 1.84553, 10.596041], [7.991381, 0.307588, 11.760122], [4.794828, 11.38077, 7.0], [10.122416, 0.922765, 8.164081], [10.122416, 0.922765, 10.596041], [4.794828, 11.38077, 11.760122], [-5.327588, 10.458005, 7.0], [0.0, 0.0, 8.164081], [0.0, 0.0, 10.596041], [-5.327588, 10.458005, 11.760122], [-1.422575, 5.168951, 18.785775], [-3.152932, 6.167973, 16.987449], [-1.422575, 5.168951, 15.189122], [2.042574, 5.168951, 18.785775], [0.31, 6.16365, 16.987449], [2.042574, 5.168951, 15.189122], [10.698795, 2.169324, 18.78279], [2.037721, 3.171148, 16.987449], [10.698795, 2.169324, 15.192107], [0.309999, 2.168044, 18.785775], [-1.417722, 3.171147, 16.987449], [0.309999, 2.168044, 15.189122], [5.503288, 5.168951, 18.785775], [3.772931, 6.167973, 16.987449], [5.503288, 5.168951, 15.189122], [8.968437, 5.168951, 18.785775], [7.235863, 6.16365, 16.987449], [8.968437, 5.168951, 15.189122], [3.772931, 2.169324, 18.78279], [8.963585, 3.171148, 16.987449], [3.772931, 2.169324, 15.192107], [7.235863, 2.168044, 18.785775], [5.508141, 3.171147, 16.987449], [7.235863, 2.168044, 15.189122], [-4.885507, 11.166924, 18.785775], [0.31, 0.17, 16.987449], [-4.885507, 11.166924, 15.189122], [-1.420358, 11.166924, 18.785775], [-3.152932, 12.161624, 16.987449], [-1.420358, 11.166924, 15.189122], [7.235863, 8.167297, 18.78279], [-1.425211, 9.169121, 16.987449], [7.235863, 8.167297, 15.192107], [-3.152933, 8.166017, 18.785775], [-4.880654, 9.169121, 16.987449], [-3.152933, 8.166017, 15.189122], [2.040356, 11.166924, 18.785775], [7.235863, 0.17, 16.987449], [2.040356, 11.166924, 15.189122], [5.505505, 11.166924, 18.785775], [3.772931, 12.161624, 16.987449], [5.505505, 11.166924, 15.189122], [0.309999, 8.167297, 18.78279], [5.500653, 9.169121, 16.987449], [0.309999, 8.167297, 15.192107], [3.772931, 8.166017, 18.785775], [2.045209, 9.169121, 16.987449], [3.772931, 8.166017, 15.189122]]}, "relaxed": {"symbols": ["Se", "Ga", "Ga", "Se", "Se", "Ga", "Ga", "Se", "Se", "Ga", "Ga", "Se", "Se", "Ga", "Ga", "Se", "Se", "Ga", "Ga", "Se", "Se", "Ga", "Ga", "Se", "Se", "Ga", "Ga", "Se", "Se", "Ga", "Ga", "Se", "Se", "Ga", "Ga", "Se", "Se", "Ga", "Ga", "Se", "Se", "Ga", "Ga", "Se", "Se", "Ga", "Ga", "Se", "Se", "Ga", "Ga", "Se", "Te", "Mo", "Te", "Te", "W", "Te", "Te", "W", "Te", "Te", "W", "Te", "Te", "Mo", "Te", "Te", "W", "Te", "Te", "W", "Te", "Te", "W", "Te", "Te", "Mo", "Te", "Te", "W", "Te", "Te", "W", "Te", "Te", "W", "Te", "Te", "Mo", "Te", "Te", "W", "Te", "Te", "W", "Te", "Te", "W", "Te"], "cell": [[13.851727, 0.0, 0.0], [-6.925864, 11.995947, 0.0], [0.0, 0.0, 26.131491]], "positions": [[-1.600653, 9.534534, 7.007451], [-3.20311, 11.074721, 8.126806], [-3.200642, 11.072535, 10.561224], [-1.600721, 9.532098, 11.692184], [2.131887, 8.615357, 7.007139], [0.532411, 10.157838, 8.129297], [0.532382, 10.15677, 10.566593], [2.132277, 8.616385, 11.691376], [5.86015, 7.690277, 7.001973], [4.267567, 9.230479, 8.126977], [4.26476, 9.227508, 10.561458], [5.856347, 7.687508, 11.691185], [9.586048, 6.766299, 7.00384], [7.987201, 8.307028, 8.126093], [7.985396, 8.303475, 10.559008], [9.584257, 6.766448, 11.691204], [-0.530678, 5.842715, 7.00728], [-2.137833, 7.377654, 8.128375], [-2.137916, 7.38164, 10.56408], [-0.525128, 5.845083, 11.683127], [3.199483, 4.918661, 7.004751], [1.606056, 6.456443, 8.12795], [1.606932, 6.458183, 10.562904], [3.206792, 4.916089, 11.685316], [6.925473, 3.998326, 7.0], [5.331385, 5.536242, 8.127906], [5.332423, 5.535378, 10.559898], [6.926726, 3.999602, 11.693448], [10.65459, 3.076105, 7.003471], [9.05333, 4.613182, 8.127779], [9.052167, 4.616638, 10.559409], [10.654821, 3.08502, 11.681486], [0.531973, 2.150313, 7.002238], [-1.065647, 3.685599, 8.125246], [-1.066498, 3.689678, 10.557224], [0.536331, 2.150114, 11.669078], [4.261462, 1.229111, 7.003213], [2.663202, 2.763499, 8.12508], [2.668914, 2.76372, 10.556774], [4.264402, 1.222366, 11.685683], [7.991695, 0.311029, 7.005047], [6.391673, 1.848836, 8.128399], [6.394332, 1.848167, 10.561415], [7.98915, 0.315451, 11.692272], [4.795781, 11.381643, 7.001356], [10.12594, 0.924815, 8.125884], [10.121548, 0.927086, 10.558609], [4.788255, 11.386006, 11.678845], [-5.329706, 10.458483, 7.000973], [-0.000706, -0.001181, 8.124245], [-0.002205, -0.003432, 10.555245], [-5.335512, 10.450955, 11.680736], [-1.426988, 5.173342, 19.123755], [-3.156375, 6.168827, 17.289997], [-1.432601, 5.163274, 15.464586], [2.042348, 5.174801, 19.123265], [0.304334, 6.163479, 17.290487], [2.034757, 5.170425, 15.463005], [10.6944, 2.166807, 19.120245], [2.035089, 3.175716, 17.299685], [10.701069, 2.158844, 15.473467], [0.309877, 2.168154, 19.131491], [-1.420739, 3.170387, 17.30127], [0.305944, 2.16521, 15.480749], [5.502363, 5.171535, 19.118373], [3.77114, 6.168289, 17.289237], [5.499123, 5.172646, 15.454032], [8.968151, 5.169572, 19.119007], [7.236927, 6.162335, 17.285968], [8.970129, 5.16507, 15.455096], [3.776485, 2.172621, 19.118917], [8.961121, 3.16946, 17.289691], [3.767684, 2.177929, 15.470654], [7.235474, 2.165249, 19.119165], [5.510958, 3.174755, 17.288583], [7.236207, 2.164183, 15.454847], [-4.881063, 11.167209, 19.126753], [0.312521, 0.169547, 17.305992], [-4.882879, 11.178297, 15.470759], [-1.415346, 11.167417, 19.119962], [3.778723, 0.169056, 17.294478], [-1.416961, 11.174015, 15.454404], [7.238586, 8.165014, 19.114931], [-1.425945, 9.172067, 17.285384], [7.243377, 8.170714, 15.463171], [-3.15073, 8.16493, 19.119296], [-4.875711, 9.172032, 17.291502], [-3.152171, 8.166817, 15.454632], [2.037138, 11.164215, 19.120296], [7.238267, 0.169078, 17.287952], [2.045293, 11.163121, 15.456862], [5.50684, 11.162899, 19.128371], [10.70112, 0.158305, 17.29661], [5.51801, 11.166141, 15.472127], [0.30855, 8.168847, 19.112385], [5.502451, 9.166217, 17.29227], [0.307336, 8.165905, 15.457329], [3.771916, 8.162871, 19.119711], [2.04644, 9.166707, 17.28638], [3.776744, 8.162601, 15.455806]]}}, "notes_on_the_results": {"warnings": ["One barrier is too near zero for this method to settle the type of alignment."]}, "run_times": ["r²SCAN+rVV10 relaxation of a free sheet in VASP, on 9×9 k-points (4 atoms): 320 s on 16 vCPUs (AMD EPYC).", "r²SCAN and HSE06 bands of a free sheet in VASP, on 12×12 k-points (4 atoms): 232 s on 16 vCPUs (AMD EPYC).", "r²SCAN bands of a free sheet with spin–orbit coupling in VASP, on 24×24 k-points (4 atoms): 278 s on 16 vCPUs (AMD EPYC).", "r²SCAN+rVV10 relaxation of a free sheet in VASP, on 5×5 k-points (12 atoms): 1,601 s on 16 vCPUs (AMD EPYC).", "r²SCAN and HSE06 bands of a free sheet in VASP, on 6×6 k-points (12 atoms): 385 s on 60 vCPUs (Intel Xeon).", "r²SCAN bands of a free sheet with spin–orbit coupling in VASP, on 6×6 k-points (12 atoms): 180 s on 60 vCPUs (Intel Xeon).", "r²SCAN+rVV10 search for the stack's spacing in VASP, on 2×2 k-points (100 atoms): 10,579 s on 60 vCPUs (AMD EPYC).", "r²SCAN+rVV10 relaxation of the stack in VASP, on 2×2 k-points (100 atoms): 3,214 s on 60 vCPUs (Intel Xeon).", "r²SCAN+rVV10 energy and dipole of the stack in VASP, on 2×2 k-points (100 atoms): 2,303 s on 60 vCPUs (AMD EPYC).", "r²SCAN+rVV10 energy and dipole of the stack's lower sheet in VASP, on 2×2 k-points (52 atoms): 929 s on 60 vCPUs (AMD EPYC).", "r²SCAN+rVV10 energy and dipole of the stack's upper sheet in VASP, on 2×2 k-points (48 atoms): 732 s on 60 vCPUs (Intel Xeon)."]}